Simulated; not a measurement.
{"formula": "TiRu3O8", "space_group": "Immm", "property": "dilute substitutional solute", "of": {"solute": "Sn"}, "method": {"name": "r²SCAN supercell, relaxed in a fixed cell and corrected for its strain", "program": "dft", "known_error": "In pure non-magnetic metals, plain r²SCAN missed 22 measured heats of solution by 0.13 eV on average and up to 0.5, 32 changes of volume by 0.6 Å³ and up to 3.8, with transition metals' the worst, and 18 bindings with a vacancy by 0.07 eV and up to 0.2, and all three heats at saturation were 0.3 to 0.7 eV too high; no compound was checked; no magnet was checked in this functional."}, "notes": ["One atom of Sn took the place of one of Ru or Ti or O in an antiferromagnetic supercell of 96 atoms that repeats every 11.0 Å, and the atoms were relaxed in the fixed cell. Each of six unlike sites was calculated.", "No site between the atoms was calculated. Each relaxation kept its starting symmetry, so a lower form with less would have been missed. Zero-point motion and the entropy of vibrations are left out.", "An element's sites are numbered in the order in which the structure lists them.", "The remaining notes are on the crystal's structure and ground state.", "Without a U, r²SCAN can turn an insulating oxide or halide with moments into a metal.", "r²SCAN can give a metal moments that are too large, or that the real one lacks, and can choose the wrong order."], "caution": "The crystal's structure or ground state is in some doubt; see the notes after the results.", "structure": {"cell": {"a": 5.901, "b": 6.562, "c": 6.548}, "sites": [["Ti", "2a", 0, 0, 0], ["Ru", "2b", 0, 0.5, 0.5], ["Ru", "4f", 0.2579, 0.5, 0], ["O", "4g", 0, 0.3082, 0], ["O", "4h", 0, 0.2101, 0.5], ["O", "8m", 0.2402, 0, 0.2002]], "relaxed_in": "r²SCAN", "starting_structure": "an ordered model of a disordered alloy, made by putting other elements into a structure from the Materials Project or the Crystallography Open Database and relaxing it with the learned potential PET-OMat"}, "values": {"replaces": "Ru", "site": ["Ru", "4f", 0.2579, 0.5, 0], "heat_of_solution_from_its_element_eV": -3.05, "chemical_potential_of_the_replaced_atom_for_that_heat_from_its_element_eV": -1.38, "heat_of_solution_at_saturation_eV": 0.36, "change_of_volume_Å3_per_solute_atom": 5.0}, "ground_state": {"method": "r²SCAN", "program": "dft", "energy_above_hull_meV_per_atom": 43, "magnetic_order": "antiferromagnetic", "kind_of_order_is_decided_in_this_method": false}, "notes_on_the_results": {"notes": ["Its heat of solution on Ru2 is −3.05 eV, counted from grey Sn (space group Fd-3m), so dissolving it gives off heat. That is for the growth of the host that favours the solute most, with a chemical potential, counted from the element at 0 K, of −1.38 eV for Ru, in equilibrium with O₂ gas at 1000 K and 1 bar and solid TiO₂ from the Materials Project. It would be −3.03 eV on Ti, −2.77 eV on Ru1, 4.27 eV on O3, 4.39 eV on O1 and 4.91 eV on O2, in the growth that favours each. So those differences aren't site preferences. In a growth in which the host is poorest in Ru, the Sn prefers the site of Ru2 to that of Ti by 0.02 eV. In a growth in which the host is poorest in Ti, the Sn prefers the site of Ru2 to that of Ti by 0.02 eV. In a growth in which the host is poorest in O, the Sn prefers the site of Ru2 to that of Ti by 0.02 eV. At saturation the heat on Ru2 is 0.36 eV, with chemical potentials, counted from the elements at 0 K, of −2.03 eV for Sn and 0.00 eV for Ru, in equilibrium with solid TiO₂ from the Materials Project and solid SnO₂ from the Materials Project. The higher that is, the less dissolves. The host lies 43 meV per atom above its competing phases, which set the chemical potentials. Its own atoms' are on average that much higher, and one element's may be several times that, which would shift the heats. r²SCAN puts grey tin about 0.1 eV too low beside the metal, which raises a heat that is counted from it.", "Relaxing moves the nearest atoms: 6 O by up to 0.13 Å outwards. By the cell's stress and the host's bulk modulus, each atom of Sn would swell the crystal by 5.0 Å³, or 47% of a mean atom's volume. For the fixed cell's strain, 0.01 eV has been taken off its energy there. The Sn itself has next to no moment. The cell has a net moment of 2.37 μB.", "With the Sn on O1, a check fails. It changes the moments of atoms over 5.1 Å away by up to 0.3 μB, so the supercell has left the crystal's magnetic state. That bears on no value, but does on any figure above for that site or pair.", "The remaining notes are on the crystal's structure and ground state.", "The magnetic order is undecided, since the lowest states are too close to rank with confidence.", "The ground state leaves out spin–orbit coupling, which is strong on Ru, and can change or remove the moments, and with them the order and any gap."]}, "run_times": {"this_property": ["Choice of a supercell: 2 s on 16 vCPUs (AMD EPYC).", "r²SCAN single point, 5 runs (spin-polarised): from 30 s (24 atoms, 768 k-points) to 5.3 min (96 atoms, 192 k-points) on 16 vCPUs (AMD EPYC), summing to 12 min.", "r²SCAN single point, 5 runs (96 atoms, 192 k-points, spin-polarised): 5.7 to 8.3 min each on 32 vCPUs (AMD EPYC), summing to 33 min.", "r²SCAN relaxation in a fixed cell, 12 runs (96 atoms, 16 k-points, spin-polarised): from 83 s (5 steps) to 11 min (21 steps) on 16 vCPUs (AMD EPYC), summing to 45 min.", "Together these used 33 vCPU-hours.", "Its runs, timed or not, include those on the perfect crystal, but not any shared ones behind its elements' energies and its competing phases."]}}